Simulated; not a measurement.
{"formula": "Ba2Sr6PtIn", "space_group": "Fm-3m", "property": "relaxed structure and formation energy", "method": {"name": "r²SCAN", "program": "our DFT code", "known_error": "On alloys and other crystals with few anions or none in our tests, it missed measured formation enthalpies by 0.05 eV per atom and volumes by 1.5% on average. Its competing phases and elements may have used any of our builds. Put on one zero, their energies agreed within 0.13 meV per atom in nine of ten, but about one magnetic run in fifty ended in another state."}, "notes": ["A learned potential took the relaxation's first steps, and DFT finished it. No distortion of lower symmetry was looked for, except any that an order of spins or orbitals brings, so the crystal may be unstable against one.", "The values with spin–orbit coupling rest on a further run, with no atom moved and the spins started along c. All the others leave it out. In our tests on six compounds, our DFT code and VASP differed by 0.01 eV per atom on average in the coupling's effect on the formation energy.", "The hull is built from a list of measured and predicted phases of these elements, in the same method. Most of those were relaxed by a learned potential and then loosely by DFT, which in a few left the potential's cell as it was.", "In our tests the cohesive energies of 22 transition metals missed by 0.4 eV per atom on average, and a compound carries its elements' errors in proportion.", "The states at the Fermi level are averaged over about 0.1 eV.", "The formation energy is relative to bcc Ba, fcc Sr (ferromagnetic in r²SCAN, unlike the real metal; the moments lower that metal by about 8 meV per Sr atom), fcc Pt and tetragonal In.", "Our list of phases has no other structure of this formula, so none was compared.", "r²SCAN can give a metal moments that are too large, or that the real one lacks, and can choose the wrong order."], "caution": "Some of these results are doubtful; see the notes after them.", "values": {"formation_energy_eV_per_atom": -0.299, "energy_above_hull_meV_per_atom": 82, "cohesive_energy_eV_per_atom": 2.59, "band_gap_eV": 0.0, "states_at_fermi_level_per_eV_per_atom": 0.68, "unenhanced_sommerfeld_coefficient_mJ_per_K2_per_mol_of_atoms": 1.61, "density_g_per_cm3": 3.58, "volume_Å3_per_atom": 51.46, "magnetic_order": "ferromagnetic", "kind_of_order_is_decided_in_this_method": false, "net_moment_μB_per_formula_unit": 0.35, "formation_energy_with_spin_orbit_eV_per_atom": -0.287, "band_gap_with_spin_orbit_eV": 0.0, "dimensions_of_bonding": 3, "is_polar": false, "nearest_neighbours_Å": {"Sr–Pt": 2.99, "Sr–In": 3.37, "Ba–Sr": 4.5}, "neighbours": {"Ba": "12 Sr at 4.50 Å [cuboctahedron]", "Sr": "1 Pt at 2.99 Å, 1 In at 3.37 Å (Pt–Sr–In 180°), 4 Sr at 4.24 Å and 4 Ba at 4.50 Å", "Pt": "6 Sr at 2.99 Å [octahedron]", "In": "6 Sr at 3.37 Å [octahedron]"}, "lowest_mixture_of_other_formulas": [{"formula": "Sr6Pt", "space_group": "Pnma", "share_of_atoms": 0.509, "formation_energy_eV_per_atom": -0.349, "structure_is_from": "Alexandria"}, {"formula": "Ba28In11", "space_group": "Imm2", "share_of_atoms": 0.279, "formation_energy_eV_per_atom": -0.395, "structure_is_by_analogy": true}, {"formula": "Sr4Pt", "space_group": "Cmce", "share_of_atoms": 0.136, "formation_energy_eV_per_atom": -0.469, "structure_is_from": "Alexandria"}, {"formula": "Sr28In11", "space_group": "Imm2", "share_of_atoms": 0.076, "formation_energy_eV_per_atom": -0.388, "structure_is_from": "the Materials Project"}], "energy_above_that_mixture_meV_per_atom": 82}, "structure": {"cell": {"a": 12.72}, "sites": [["Ba", "8c", 0.25, 0.25, 0.25], ["Sr", "24e", 0.2354, 0, 0], ["Pt", "4a", 0, 0, 0], ["In", "4b", 0.5, 0.5, 0.5]], "relaxed_in": "r²SCAN", "before_relaxation": {"source": "a calculated one from the Alexandria database", "space_group": "Fm-3m", "cell": {"a": 12.656}, "sites": [["Ba", "8c", 0.25, 0.25, 0.25], ["Sr", "24e", 0.237, 0, 0], ["Pt", "4a", 0, 0, 0], ["In", "4b", 0.5, 0.5, 0.5]]}}, "notes_on_the_results": {"notes": ["The magnetic order is undecided, since the runs disagree on how the lowest states rank.", "In the search of magnetic orders, one start in a larger cell ended lower, in a structure of lower symmetry.", "Its states at the Fermi level have no value with spin–orbit coupling, since the ground state and the further runs with it and without it don't all have the same net moment, which may or may not be the coupling's doing."]}, "run_times": {"relaxation_and_ground_state": ["The learned potential PET-MAD, first guess at the structure, which DFT may not use (10 atoms): 10 s on 4 vCPUs (Intel Xeon).", "Our DFT code, r²SCAN single point, 3 runs (10 atoms): from 12 s (4×4×4 k-mesh, light settings) to 35 s (3×3×3 k-mesh, spin-polarised) on 4 vCPUs (Intel Xeon), summing to 75 s.", "Our DFT code, r²SCAN single point (40 atoms, 16 k-points, spin-polarised, light settings): 54 s on 16 vCPUs (AMD EPYC).", "Our DFT code, r²SCAN relaxation, 8 runs: from 8 s (10 atoms, 5×5×5 k-mesh, 5 steps) to 13 min (40 atoms, 25 k-points, spin-polarised, 16 steps) on 16 vCPUs (AMD EPYC), summing to 19 min.", "Our DFT code, r²SCAN single point, 2 runs (20 atoms, 32 k-points, spin-polarised, light settings): 48 s to 1.8 min each on 16 vCPUs (AMD EPYC).", "Our DFT code, r²SCAN single point with band energies (10 atoms, 6×6×6 k-mesh, bands at 32 k-points, spin-polarised): 14 s on 16 vCPUs (AMD EPYC).", "Our DFT code, r²SCAN single point with density of states (10 atoms, 4×4×4 k-mesh, 8×8×8 k-mesh for the density of states, spin-polarised): 16 s on 16 vCPUs (Intel Xeon).", "Our DFT code, r²SCAN+SOC single point with density of states (10 atoms, 4×4×4 k-mesh, 8×8×8 k-mesh for the density of states): 41 s on 16 vCPUs (AMD EPYC).", "Together these used 6.4 vCPU-hours."]}}